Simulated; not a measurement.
{"material": "amorphous SiO₂/largely crystalline HfO₂ with an oxide layer of 50% Al and 50% Zr", "family": "dipole layers between amorphous silica and largely crystalline hafnia", "design": {"dopant": "Al", "codopant": "Zr", "share": 50}, "added_cations_1e14_per_cm2": {"Al": 3.63, "Zr": 3.63}, "method": "Learned potentials made this structure. NEP89 quenched the two films, and PET-MAD relaxed them, and then, with every mass set to 25 u, melted the middle of the stack at 5000 K, held it at 3200 K for 4.5 ps, cooled it to 1400 K in 9 ps and then to 100 K, and relaxed it. r²SCAN at 500 eV (PAW, Γ point, dipole correction) then relaxed it for up to 12 steps, towards 0.12 eV/Å. Atoms tagged 0 stayed where the potentials put them, and those tagged 2 moved as one body. The undoped stacks' and crystalline oxides' values were calculated beforehand in the DFT code, with the same PAW files. A threshold shift is the vacuum step of a blank, which is the same stack with a layer of HfO₂, less this stack's.", "check_against_measurements": "This method missed its check: for six elements, differences between mean shifts were 0.32 V off, where 0.25 was allowed and predicting no change gives 0.44. That supports a large change's direction, and not its size. The other quantities are unchecked. Measured with Al alone, in other stacks: +40 mV for each 10¹⁴/cm² (Suarez-Segovia et al., IEEE Electron Device Letters), and +0.12 V for 0.56 nm of its oxide (Zheng et al., IEEE Transactions on Electron Devices, 2022). No measured shift was compared for Zr.", "limits": "There is no silicon channel, gate metal or fixed charge, and the layer was put at the interface by hand. The potentials have no explicit long-range electrostatics. PET-MAD's energies favour large dipoles more than r²SCAN's do, so it probably exaggerates differences between layers. The slab's free faces can set its gap. The melt's height is fixed by an assumed volume for each oxide, which the added thickness mostly repeats.", "note": "This is one small glass. Its step scatters from glass to glass by 0.6 to 1.2 V, depending on the layer, so only the mean of many is a prediction. A state's shares are as the DFT code divides it among the atoms, and another division would give other shares.", "zero_of_the_shifts": "The blank only adds HfO₂ to HfO₂, which should shift nothing, yet its vacuum step lies 0.26 ± 0.05 V from that of the stack with no layer, for an unknown cause. So the zero of these shifts is unsure by about that much, and those from the blank were mostly more negative than the measured ones.", "threshold_shift_of_all_cells_V": {"mean": 0.092, "standard_error": 0.076, "cells": 128, "mean_from_the_stack_with_no_layer": 0.357}, "r2SCAN": {"vacuum_step_hafnia_less_silica_eV": -2.548, "slab_gap_eV": 4.037, "highest_filled_state_shares": {"O": 0.96, "Si": 0.03, "Hf": 0.0, "Al": 0.0, "Zr": 0.0}, "lowest_empty_state_shares": {"O": 0.34, "Si": 0.01, "Hf": 0.11, "Al": 0.01, "Zr": 0.53}, "threshold_shift_V": 1.048, "largest_force_left_eV_per_angstrom": 0.06, "dopants": {"Al": {"effective_coordination_number": 4.14, "oxygen_bond_angstrom": 1.774, "share_of_its_oxygens_on_Si": 0.36, "share_of_its_oxygens_on_Hf": 0.5}, "Zr": {"effective_coordination_number": 4.67, "oxygen_bond_angstrom": 2.036, "share_of_its_oxygens_on_Si": 0.33, "share_of_its_oxygens_on_Hf": 0.56}}, "Si_O_Si_bridges": 39, "oxygens_on_one_Si": 18, "O_O_bonds": 0}, "structure_from_the_learned_potentials": {"cell_angstrom": [10.5, 10.5, 29.0], "elements": "O Si O O O O Si O O O Si O O O Si O O Si O Si O Si O O O Si O Si Si O Si Si O O O O Si O O O O O Si O O O O O Si Si Si Si O O O O O O O O Si O O Si Si Si O O Si O Si O O Hf O Hf Hf Hf Hf O Hf O Hf Hf O O Hf O Hf O Hf O Hf O O Hf O O O Hf O Hf O O O O O O O O O O Hf O O O O O O O O O O O Hf Hf Hf O Hf O O Hf O O O O Hf O Hf O Hf O O O O O Al Al O O O O O O O Al O Al O Zr O O O Zr Zr Zr", "tags": "0101000010011010010001010111010000100011110111101101010110111110100100111122112212211212121122221111122122211221212221111222122111121211122221211111111111111111111111", "positions_angstrom": [[2.121, 7.28, 5.29], [6.376, 8.493, 9.991], [10.264, 1.556, 8.025], [4.249, 0.133, 12.647], [2.691, 8.242, 7.779], [8.355, 8.876, 6.844], [4.831, 10.38, 6.174], [0.05, 10.174, 6.064], [4.852, 4.911, 11.209], [6.27, 8.581, 8.412], [0.687, 0.964, 6.801], [2.513, 9.483, 10.952], [1.239, 2.646, 10.125], [10.127, 7.461, 5.661], [1.997, 8.006, 11.324], [0.096, 8.623, 8.077], [5.405, 4.219, 6.44], [5.975, 5.42, 10.168], [1.073, 3.748, 7.63], [0.381, 2.865, 8.784], [3.674, 9.359, 5.595], [8.905, 4.443, 10.595], [3.021, 3.514, 5.767], [7.621, 0.26, 12.494], [0.8, 4.905, 5.306], [3.655, 5.96, 18.803], [9.061, 5.927, 11.276], [4.446, 10.286, 14.211], [0.868, 6.426, 5.874], [6.428, 6.96, 10.507], [1.425, 3.586, 6.054], [3.498, 0.993, 8.396], [4.831, 1.484, 5.7], [4.603, 10.494, 7.766], [7.738, 9.314, 10.282], [6.742, 6.724, 6.683], [9.913, 8.779, 6.614], [4.023, 2.496, 7.998], [3.687, 0.921, 10.008], [9.962, 6.283, 13.768], [8.067, 7.96, 15.739], [7.426, 6.114, 13.533], [6.857, 8.356, 6.926], [3.253, 7.203, 11.914], [0.93, 8.26, 12.536], [9.636, 3.913, 9.231], [7.291, 4.42, 10.278], [1.055, 6.288, 7.492], [0.581, 6.219, 14.907], [8.728, 6.604, 12.721], [1.317, 7.613, 8.382], [0.326, 9.732, 12.875], [0.813, 2.128, 5.651], [9.963, 10.181, 11.563], [2.126, 0.716, 7.544], [3.817, 0.962, 15.186], [1.431, 0.271, 13.363], [6.137, 9.443, 5.93], [9.801, 3.557, 11.69], [1.388, 7.369, 9.967], [3.93, 10.226, 11.088], [1.676, 2.933, 12.767], [1.704, 4.98, 11.399], [5.452, 5.758, 7.053], [8.432, 9.614, 11.687], [3.242, 7.932, 6.262], [4.287, 6.706, 6.446], [5.141, 9.266, 10.664], [4.372, 2.923, 6.455], [5.309, 5.519, 8.66], [0.956, 3.562, 11.481], [8.509, 8.184, 12.454], [4.429, 2.081, 19.798], [7.901, 5.542, 18.38], [2.535, 3.321, 21.689], [4.285, 4.736, 22.175], [0.78, 5.405, 18.16], [9.722, 2.876, 19.654], [4.284, 9.983, 22.188], [6.039, 5.848, 21.895], [5.965, 8.647, 19.537], [9.534, 3.318, 21.693], [0.784, 4.733, 22.175], [2.616, 8.59, 19.582], [0.576, 7.53, 15.893], [2.534, 0.596, 21.892], [9.381, 8.367, 19.61], [4.284, 8.609, 23.66], [2.614, 10.232, 16.472], [7.781, 3.36, 23.648], [3.761, 6.92, 15.432], [7.912, 4.443, 20.078], [9.536, 2.067, 23.277], [2.534, 8.57, 21.705], [4.281, 3.364, 23.646], [0.786, 9.981, 22.188], [0.674, 4.491, 19.995], [9.304, 9.436, 17.983], [0.87, 1.812, 19.926], [9.793, 9.075, 16.008], [6.328, 9.552, 17.764], [7.787, 4.733, 22.178], [0.784, 6.168, 23.706], [7.758, 9.738, 20.016], [4.285, 0.924, 23.705], [6.032, 3.323, 21.691], [6.032, 8.571, 21.705], [9.863, 2.09, 14.603], [9.791, 6.701, 18.562], [0.785, 0.923, 23.707], [0.788, 3.362, 23.646], [1.663, 3.569, 17.759], [2.535, 7.314, 23.284], [3.793, 4.617, 19.693], [7.79, 6.167, 23.708], [9.534, 0.59, 21.897], [6.037, 0.596, 21.894], [9.505, 4.193, 17.997], [7.054, 2.557, 14.775], [4.584, 5.765, 14.151], [0.761, 9.227, 19.959], [9.536, 5.846, 21.89], [9.533, 8.567, 21.704], [4.285, 6.169, 23.704], [6.17, 2.929, 19.576], [7.783, 9.981, 22.19], [6.035, 2.071, 23.276], [7.424, 5.293, 16.317], [2.574, 2.72, 19.479], [0.744, 10.428, 16.281], [2.956, 8.752, 17.644], [2.536, 2.072, 23.274], [4.261, 9.694, 20.073], [2.534, 5.848, 21.89], [0.288, 5.007, 16.003], [8.051, 0.006, 16.077], [7.918, 0.517, 18.173], [7.785, 0.922, 23.71], [9.536, 7.314, 23.284], [0.785, 8.609, 23.66], [6.037, 7.316, 23.286], [5.676, 7.55, 15.8], [7.78, 8.608, 23.662], [4.561, 7.176, 19.371], [5.994, 10.079, 14.664], [7.91, 1.83, 19.806], [7.079, 6.586, 15.154], [6.661, 9.102, 16.033], [6.136, 4.48, 18.292], [4.407, 3.605, 16.045], [1.712, 2.478, 15.405], [7.462, 7.255, 19.332], [9.716, 9.77, 14.105], [6.522, 1.977, 17.666], [3.543, 9.023, 14.862], [1.035, 1.847, 13.911], [2.129, 6.618, 19.177], [3.248, 2.402, 16.207], [2.968, 1.36, 17.632], [8.048, 0.974, 14.274], [2.1, 6.09, 14.363], [3.488, 5.906, 17.196], [9.545, 1.739, 17.763], [6.277, 3.514, 16.324], [3.404, 5.365, 12.481], [10.497, 2.919, 16.416]]}, "structure_after_r2SCAN": {"cell_angstrom": [10.5, 10.5, 29.0], "elements": "O Si O O O O Si O O O Si O O O Si O O Si O Si O Si O O O Si O Si Si O Si Si O O O O Si O O O O O Si O O O O O Si Si Si Si O O O O O O O O Si O O Si Si Si O O Si O Si O O Hf O Hf Hf Hf Hf O Hf O Hf Hf O O Hf O Hf O Hf O Hf O O Hf O O O Hf O Hf O O O O O O O O O O Hf O O O O O O O O O O O Hf Hf Hf O Hf O O Hf O O O O Hf O Hf O Hf O O O O O Al Al O O O O O O O Al O Al O Zr O O O Zr Zr Zr", "tags": "0101000010011010010001010111010000100011110111101101010110111110100100111122112212211212121122221111122122211221212221111222122111121211122221211111111111111111111111", "positions_angstrom": [[2.121, 7.28, 5.29], [6.39, 8.414, 9.979], [10.264, 1.556, 8.025], [4.229, 0.002, 12.646], [2.691, 8.242, 7.779], [8.355, 8.876, 6.844], [4.831, 10.38, 6.174], [0.05, 10.174, 6.064], [4.852, 4.773, 11.155], [6.27, 8.581, 8.412], [0.687, 0.964, 6.801], [2.543, 9.353, 10.954], [1.224, 2.588, 10.116], [10.127, 7.461, 5.661], [2.042, 7.867, 11.312], [0.096, 8.623, 8.077], [5.405, 4.219, 6.44], [5.971, 5.354, 10.145], [1.073, 3.748, 7.63], [0.381, 2.865, 8.784], [3.674, 9.359, 5.595], [8.886, 4.369, 10.564], [3.021, 3.514, 5.767], [7.658, 0.084, 12.445], [0.8, 4.905, 5.306], [3.658, 5.591, 18.74], [9.086, 5.843, 11.235], [4.427, 10.041, 14.176], [0.868, 6.426, 5.874], [6.401, 6.888, 10.523], [1.425, 3.586, 6.054], [3.498, 0.993, 8.396], [4.831, 1.484, 5.7], [4.603, 10.494, 7.766], [7.81, 9.134, 10.259], [6.742, 6.724, 6.683], [9.913, 8.779, 6.614], [4.023, 2.496, 7.998], [3.667, 0.858, 10.015], [9.966, 6.067, 13.74], [8.052, 7.683, 15.686], [7.428, 5.888, 13.474], [6.857, 8.356, 6.926], [3.305, 7.06, 11.889], [0.977, 8.05, 12.541], [9.639, 3.896, 9.21], [7.28, 4.354, 10.247], [1.055, 6.288, 7.492], [0.574, 5.961, 14.884], [8.732, 6.433, 12.704], [1.317, 7.613, 8.382], [0.352, 9.503, 12.888], [0.813, 2.128, 5.651], [10.016, 9.97, 11.57], [2.126, 0.716, 7.544], [3.825, 0.685, 15.196], [1.458, 0.024, 13.411], [6.137, 9.443, 5.93], [9.738, 3.45, 11.663], [1.402, 7.279, 9.953], [3.938, 10.141, 11.064], [1.568, 2.702, 12.737], [1.671, 4.842, 11.478], [5.452, 5.758, 7.053], [8.478, 9.422, 11.67], [3.242, 7.932, 6.262], [4.287, 6.706, 6.446], [5.188, 9.226, 10.667], [4.372, 2.923, 6.455], [5.309, 5.519, 8.66], [0.894, 3.436, 11.493], [8.505, 8.017, 12.485], [4.395, 1.718, 19.743], [7.879, 5.206, 18.321], [2.494, 2.915, 21.629], [4.244, 4.329, 22.115], [0.762, 5.08, 18.109], [9.675, 2.528, 19.585], [4.243, 9.576, 22.128], [5.998, 5.441, 21.834], [5.938, 8.297, 19.469], [9.492, 2.911, 21.633], [0.743, 4.326, 22.115], [2.582, 8.212, 19.513], [0.547, 7.256, 15.892], [2.493, 0.189, 21.832], [9.34, 8.03, 19.543], [4.242, 8.202, 23.6], [2.577, 9.934, 16.42], [7.74, 2.954, 23.587], [3.752, 6.652, 15.4], [7.882, 4.082, 20.009], [9.494, 1.66, 23.216], [2.493, 8.163, 21.645], [4.24, 2.957, 23.585], [0.745, 9.574, 22.128], [0.628, 4.131, 19.942], [9.268, 9.128, 17.947], [0.818, 1.452, 19.856], [9.772, 8.802, 15.977], [6.296, 9.237, 17.714], [7.746, 4.327, 22.118], [0.743, 5.761, 23.645], [7.714, 9.379, 19.972], [4.244, 0.518, 23.645], [5.991, 2.916, 21.631], [5.991, 8.164, 21.645], [9.819, 1.823, 14.582], [9.77, 6.361, 18.529], [0.744, 0.517, 23.646], [0.746, 2.955, 23.585], [1.621, 3.238, 17.719], [2.494, 6.908, 23.224], [3.778, 4.251, 19.643], [7.749, 5.76, 23.648], [9.493, 0.184, 21.837], [5.996, 0.189, 21.834], [9.478, 3.87, 17.926], [7.0, 2.293, 14.728], [4.595, 5.501, 14.134], [0.732, 8.852, 19.91], [9.495, 5.439, 21.83], [9.492, 8.16, 21.643], [4.244, 5.762, 23.644], [6.118, 2.592, 19.501], [7.742, 9.574, 22.13], [5.994, 1.665, 23.215], [7.387, 5.013, 16.263], [2.529, 2.347, 19.415], [0.708, 10.159, 16.292], [2.9, 8.436, 17.582], [2.494, 1.665, 23.214], [4.222, 9.305, 20.022], [2.492, 5.441, 21.829], [0.294, 4.724, 15.956], [8.012, -0.284, 16.042], [7.871, 0.201, 18.13], [7.744, 0.515, 23.65], [9.495, 6.907, 23.224], [0.744, 8.202, 23.6], [5.996, 6.91, 23.226], [5.66, 7.277, 15.772], [7.739, 8.201, 23.601], [4.553, 6.814, 19.292], [5.98, 9.795, 14.604], [7.851, 1.478, 19.767], [7.057, 6.314, 15.102], [6.644, 8.821, 15.978], [6.094, 4.178, 18.242], [4.353, 3.321, 16.02], [1.681, 2.191, 15.369], [7.432, 6.911, 19.259], [9.724, 9.541, 14.098], [6.49, 1.684, 17.6], [3.528, 8.76, 14.804], [0.989, 1.603, 13.875], [2.129, 6.24, 19.137], [3.206, 2.108, 16.179], [2.932, 1.054, 17.597], [8.007, 0.717, 14.251], [2.095, 5.872, 14.34], [3.46, 5.591, 17.136], [9.492, 1.422, 17.713], [6.223, 3.241, 16.269], [3.424, 5.21, 12.431], [10.461, 2.619, 16.381]]}, "run_times": ["melt and quench of 2 cells with the learned potential PET-MAD, 64 runs (166 atoms): 2,160 to 4,729 s each on 4 vCPUs (Intel Xeon).", "r²SCAN relaxation, 128 runs (166 atoms): 83 to 837 s each on 16 vCPUs (AMD EPYC, Intel Xeon).", "HSE06 single point, 4 runs (166 atoms): 379 to 714 s each on 16 vCPUs (AMD EPYC, Intel Xeon)."]}